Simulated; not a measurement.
{"material": "amorphous SiO₂/largely crystalline HfO₂ with an oxide layer of Sm, at 10.9×10¹⁴ cations/cm²", "family": "thinner and thicker dipole layers between amorphous silica and largely crystalline hafnia", "design": {"dopant": "Sm", "codopant": null, "share": 50, "cations": 12}, "added_cations_1e14_per_cm2": {"Sm": 10.88}, "method": "Learned potentials made this structure. NEP89 quenched the two films, and PET-MAD relaxed them, and then, with every mass set to 25 u, melted the middle of the stack at 5000 K, held it at 3200 K for 4.5 ps, cooled it to 1400 K in 9 ps and then to 100 K, and relaxed it. r²SCAN in our DFT code at 500 eV (PAW, Γ point, dipole correction) then relaxed it for up to 12 steps, towards 0.12 eV/Å. Atoms tagged 0 stayed where the potentials put them, and those tagged 2 moved as one body. The undoped stacks' and crystalline oxides' values were calculated beforehand in our DFT code, with the same PAW files. A threshold shift is the vacuum step of a blank, which is the same stack with a layer of HfO₂, less this stack's. The learned potential is poor for open 4f shells, so it melted Y in place of Sm, and only the DFT relaxation tells the two apart. There Sm is trivalent, with its 4f electrons held in the core, so their levels are left out of the gap. The blank's layer has as many cations as this one. What HSE06 adds to the blank is taken from a blank with eight. No cell was tested for whether bonds still join the silica to the hafnia.", "check_against_measurements": "At this dose the method failed its check. With La, Al and Y, mean shifts from the blank were 0.37 V off, where predicting no shift gives 0.29, though the three came out in the measured order. From the stack with no layer, which wasn't the check's zero, they were 0.20 V off. The measured values were interpolated or scaled from other doses, and the other elements and quantities are unchecked at this one. No measured shift was compared for Sm.", "limits": "There is no silicon channel, gate metal or fixed charge, and the layer was put at the interface by hand. The potentials have no explicit long-range electrostatics. PET-MAD's energies favour large dipoles more than r²SCAN's do, so it probably exaggerates differences between layers. The slab's free faces can set its gap. The melt's height is fixed by an assumed volume for each oxide, which the added thickness mostly repeats.", "note": "This is one small glass. Its step scatters from glass to glass by 0.6 to 1.2 V, depending on the layer, so only the mean of many is a prediction. A state's shares are as our DFT code divides it among the atoms, and another division would give other shares.", "caution": "Some of these results are doubtful; see the notes after them.", "zero_of_the_shifts": "The blank only adds HfO₂ to HfO₂, which should shift nothing, yet its vacuum step lies 0.41 ± 0.05 V from that of the stack with no layer, for an unknown cause. So the zero of these shifts is unsure by about that much, and those from the blank were mostly more negative than the measured ones.", "threshold_shift_of_all_cells_V": {"mean": -0.687, "standard_error": 0.083, "cells": 125, "mean_from_the_stack_with_no_layer": -0.275}, "r2SCAN": {"vacuum_step_hafnia_less_silica_eV": 1.214, "slab_gap_eV": 2.325, "highest_filled_state_shares": {"O": 0.94, "Si": 0.0, "Hf": 0.05, "Sm": 0.01}, "lowest_empty_state_shares": {"O": 0.55, "Si": 0.43, "Hf": 0.0, "Sm": 0.02}, "threshold_shift_V": -2.326, "largest_force_left_eV_per_angstrom": 0.246, "dopants": {"Sm": {"effective_coordination_number": 5.81, "oxygen_bond_angstrom": 2.374, "share_of_its_oxygens_on_Si": 0.5, "share_of_its_oxygens_on_Hf": 0.61}}, "Si_O_Si_bridges": 35, "oxygens_on_one_Si": 25, "O_O_bonds": 0}, "structure_from_the_learned_potentials": {"cell_angstrom": [10.5, 10.5, 31.0], "elements": "O O O Si O Si Si Si O O O O O O Si O Si Si O O O O O O Si O Si O O Si Si Si O Si O O O Si Si O O O O O O O O Si O O O Si O Si O O O O O O Si O Si O Si O Si O Si O Si O O O O O O O Hf O O O O O O Hf Hf Hf O Hf O Hf O O Hf O O O O O O O O O O Hf O O Hf O O O O Hf O Hf Hf O O O O Hf O Hf O O Hf O O O Hf Hf O O Hf Hf Hf Hf O Hf Hf O O Hf O O O Sm O O Sm O Sm O Sm Sm O O O Sm O O Sm Sm O O Sm O O Sm Sm O Sm O", "tags": "101000111111111001111000110001010101111100111011101011100000001001110000112112112122122211111222121211211222112211112222212112211111212222212221111111111111111111111111111111", "positions_angstrom": [[4.454, 6.024, 10.537], [4.009, 0.845, 5.836], [3.05, 9.842, 14.204], [4.506, 9.771, 5.951], [3.148, 3.468, 6.303], [2.521, 4.906, 6.9], [3.308, 5.073, 9.915], [9.032, 2.973, 9.28], [3.613, 5.87, 15.399], [1.242, 1.579, 14.479], [9.136, 8.66, 10.266], [7.931, 0.518, 10.566], [2.445, 7.746, 12.295], [8.04, 9.283, 12.487], [3.929, 5.585, 18.477], [4.399, 2.02, 8.196], [7.486, 9.611, 6.142], [5.069, 3.121, 9.227], [3.884, 1.586, 14.706], [2.562, 0.989, 12.309], [10.308, 0.085, 11.688], [7.993, 0.663, 6.001], [10.472, 0.589, 6.386], [8.596, 8.468, 5.728], [6.343, 0.763, 10.606], [7.148, 6.079, 10.694], [9.773, 7.464, 6.284], [3.448, 8.718, 5.24], [9.188, 4.302, 8.413], [2.608, 0.915, 13.923], [3.411, 1.947, 6.898], [6.803, 9.016, 13.647], [0.634, 7.739, 5.394], [10.478, 9.157, 16.595], [2.069, 1.305, 7.557], [5.644, 0.895, 12.031], [1.944, 5.545, 10.617], [8.926, 9.974, 11.302], [1.437, 6.957, 11.31], [9.434, 2.99, 10.748], [2.666, 6.396, 6.192], [0.243, 10.16, 8.781], [1.114, 7.931, 10.037], [3.804, 3.536, 10.195], [0.753, 4.103, 13.142], [9.349, 5.873, 6.211], [5.627, 9.955, 9.846], [4.84, 6.747, 16.051], [0.05, 6.519, 12.107], [8.902, 1.745, 8.279], [6.278, 2.225, 9.849], [9.834, 4.478, 6.925], [5.857, 4.554, 8.897], [0.04, 5.457, 13.529], [0.684, 6.351, 14.681], [1.863, 9.152, 7.08], [10.144, 7.732, 7.861], [6.03, 9.548, 5.369], [9.42, 3.087, 6.12], [0.948, 4.583, 7.074], [9.185, 1.55, 6.679], [3.348, 5.159, 8.257], [5.887, 6.025, 9.744], [7.209, 9.273, 7.705], [2.166, 7.961, 5.966], [4.401, 7.031, 17.69], [10.401, 8.612, 9.216], [7.561, 7.756, 14.309], [1.078, 0.036, 7.441], [4.611, 9.432, 7.549], [5.838, 8.989, 8.503], [5.655, 7.423, 8.892], [8.358, 7.346, 21.106], [2.313, 5.572, 18.523], [1.765, 4.24, 25.708], [3.003, 0.384, 22.013], [0.175, 4.216, 22.164], [4.204, 0.73, 25.758], [3.013, 1.502, 18.658], [7.829, 1.912, 16.503], [1.8, 2.493, 23.751], [6.209, 9.728, 17.161], [1.764, 0.74, 25.704], [7.017, 7.734, 25.709], [0.151, 0.643, 22.069], [5.642, 4.234, 24.235], [0.394, 4.236, 24.232], [8.31, 5.983, 25.332], [9.81, 2.726, 19.156], [2.854, 2.491, 21.726], [10.071, 5.692, 19.845], [9.288, 7.516, 19.246], [7.558, 6.884, 18.288], [4.207, 4.232, 25.759], [5.642, 0.732, 24.236], [9.455, 0.735, 25.76], [1.476, 8.498, 16.709], [1.802, 9.484, 23.75], [5.794, 0.535, 22.095], [9.458, 4.234, 25.758], [3.296, 10.294, 17.395], [0.118, 8.067, 22.195], [9.773, 2.487, 23.942], [4.602, 4.372, 17.635], [5.625, 4.368, 22.14], [8.308, 9.482, 25.334], [9.778, 9.488, 23.945], [4.525, 2.482, 23.945], [4.476, 9.524, 21.599], [1.995, 2.909, 17.54], [7.052, 5.985, 23.749], [9.776, 5.985, 23.939], [4.88, 9.235, 19.675], [6.255, 3.01, 17.215], [5.325, 7.729, 22.174], [0.546, 4.256, 18.466], [8.307, 2.484, 25.335], [4.527, 9.481, 23.942], [7.053, 9.479, 23.751], [7.016, 4.236, 25.705], [1.766, 7.733, 25.702], [4.677, 10.326, 16.009], [1.803, 5.981, 23.746], [9.209, 5.581, 21.715], [7.955, 9.338, 19.48], [4.527, 5.982, 23.942], [0.391, 0.738, 24.235], [6.839, 2.461, 19.022], [2.88, 8.237, 21.092], [9.895, 4.855, 17.078], [1.363, 9.503, 21.431], [9.969, 2.495, 21.175], [9.458, 7.733, 25.755], [4.713, 1.776, 17.177], [0.394, 7.734, 24.23], [5.645, 7.732, 24.235], [3.058, 5.982, 25.331], [3.057, 2.484, 25.334], [4.207, 7.732, 25.759], [4.345, 5.821, 21.757], [3.058, 9.481, 25.333], [7.05, 2.483, 23.752], [7.014, 0.733, 25.705], [6.354, 8.455, 18.596], [8.921, 5.448, 13.777], [8.389, 1.136, 20.942], [4.16, 2.216, 20.187], [0.224, 2.109, 12.395], [6.282, 6.114, 16.017], [1.465, 2.593, 20.379], [9.785, 1.214, 15.473], [10.21, 9.596, 15.064], [8.256, 6.925, 12.294], [5.574, 8.533, 12.719], [8.445, 0.983, 18.639], [6.699, 1.934, 13.924], [6.402, 10.335, 14.516], [0.41, 8.65, 19.656], [4.707, 5.837, 19.844], [2.549, 8.61, 18.699], [8.313, 3.886, 21.353], [10.116, 0.06, 17.402], [2.3, 7.734, 14.773], [6.49, 2.508, 21.189], [2.992, 4.452, 21.885], [2.094, 0.036, 19.626], [8.484, 9.523, 21.849], [5.75, 3.372, 15.232], [8.833, 1.892, 13.63], [8.45, 6.364, 16.021], [3.872, 9.581, 12.046], [4.524, 8.262, 15.51], [3.53, 3.565, 15.821], [9.5, 7.981, 17.155]]}, "structure_after_r2SCAN": {"cell_angstrom": [10.5, 10.5, 31.0], "elements": "O O O Si O Si Si Si O O O O O O Si O Si Si O O O O O O Si O Si O O Si Si Si O Si O O O Si Si O O O O O O O O Si O O O Si O Si O O O O O O Si O Si O Si O Si O Si O Si O O O O O O O Hf O O O O O O Hf Hf Hf O Hf O Hf O O Hf O O O O O O O O O O Hf O O Hf O O O O Hf O Hf Hf O O O O Hf O Hf O O Hf O O O Hf Hf O O Hf Hf Hf Hf O Hf Hf O O Hf O O O Sm O O Sm O Sm O Sm Sm O O O Sm O O Sm Sm O O Sm O O Sm Sm O Sm O", "tags": "101000111111111001111000110001010101111100111011101011100000001001110000112112112122122211111222121211211222112211112222212112211111212222212221111111111111111111111111111111", "positions_angstrom": [[4.504, 5.963, 10.501], [4.009, 0.845, 5.836], [3.24, 9.531, 14.219], [4.506, 9.771, 5.951], [3.148, 3.468, 6.303], [2.521, 4.906, 6.9], [3.328, 5.027, 9.904], [9.172, 2.958, 9.291], [3.652, 5.467, 15.344], [1.816, 1.565, 14.574], [9.13, 8.602, 10.247], [8.005, 0.462, 10.595], [2.525, 7.541, 12.241], [8.259, 9.27, 12.595], [4.072, 5.05, 18.47], [4.399, 2.02, 8.196], [7.486, 9.611, 6.142], [5.064, 3.049, 9.274], [4.339, 1.142, 14.687], [2.838, 0.694, 12.332], [10.455, -0.031, 11.557], [7.993, 0.663, 6.001], [10.472, 0.589, 6.386], [8.596, 8.468, 5.728], [6.413, 0.672, 10.695], [7.241, 5.905, 10.423], [9.773, 7.464, 6.284], [3.448, 8.718, 5.24], [9.188, 4.302, 8.413], [2.988, 0.631, 13.936], [3.411, 1.947, 6.898], [7.1, 8.754, 13.722], [0.634, 7.739, 5.394], [10.642, 8.82, 16.652], [2.069, 1.305, 7.557], [5.826, 0.607, 12.156], [1.937, 5.485, 10.519], [9.021, 9.91, 11.32], [1.457, 6.871, 11.255], [9.701, 2.894, 10.717], [2.666, 6.396, 6.192], [0.243, 10.16, 8.781], [1.131, 7.89, 10.012], [3.788, 3.492, 10.206], [1.032, 4.08, 13.031], [9.349, 5.873, 6.211], [5.678, 9.904, 9.86], [4.889, 6.336, 15.953], [0.098, 6.426, 12.054], [8.902, 1.745, 8.279], [6.198, 2.134, 9.978], [9.834, 4.478, 6.925], [5.803, 4.458, 8.813], [0.056, 5.262, 13.394], [0.405, 6.158, 14.682], [1.863, 9.152, 7.08], [10.144, 7.732, 7.861], [6.03, 9.548, 5.369], [9.42, 3.087, 6.12], [0.948, 4.583, 7.074], [9.185, 1.55, 6.679], [3.348, 5.159, 8.257], [5.892, 5.95, 9.629], [7.209, 9.273, 7.705], [2.166, 7.961, 5.966], [4.579, 6.469, 17.652], [10.413, 8.603, 9.23], [7.942, 7.537, 14.331], [1.078, 0.036, 7.441], [4.611, 9.432, 7.549], [5.838, 8.989, 8.503], [5.655, 7.423, 8.892], [8.579, 6.607, 21.067], [2.462, 5.001, 18.436], [1.956, 3.507, 25.744], [3.222, -0.33, 22.092], [0.42, 3.452, 22.149], [4.394, -0.002, 25.794], [3.075, 0.874, 18.736], [7.94, 1.453, 16.46], [1.991, 1.76, 23.787], [6.401, 9.244, 17.283], [1.954, 0.007, 25.74], [7.207, 7.002, 25.745], [0.351, -0.022, 22.084], [5.832, 3.501, 24.271], [0.584, 3.504, 24.268], [8.5, 5.25, 25.368], [9.951, 2.114, 19.053], [2.929, 1.748, 21.76], [10.276, 5.05, 19.743], [9.421, 6.9, 19.224], [7.761, 6.185, 18.173], [4.397, 3.5, 25.795], [5.832, -0.001, 24.272], [9.645, 0.003, 25.796], [1.528, 7.947, 16.838], [1.993, 8.752, 23.786], [6.061, -0.265, 22.105], [9.648, 3.502, 25.794], [3.427, 9.764, 17.425], [0.326, 7.267, 22.237], [9.963, 1.755, 23.978], [4.765, 3.856, 17.658], [5.826, 3.742, 22.163], [8.498, 8.75, 25.37], [9.968, 8.755, 23.981], [4.715, 1.75, 23.981], [4.669, 8.796, 21.631], [2.038, 2.232, 17.482], [7.242, 5.252, 23.785], [9.966, 5.252, 23.975], [5.051, 8.48, 19.681], [6.379, 2.547, 17.296], [5.512, 7.01, 22.209], [0.698, 3.628, 18.436], [8.497, 1.752, 25.371], [4.717, 8.749, 23.978], [7.243, 8.746, 23.787], [7.207, 3.504, 25.741], [1.956, 7.001, 25.738], [4.866, 9.913, 16.095], [1.993, 5.249, 23.782], [9.53, 4.904, 21.693], [8.004, 8.548, 19.492], [4.717, 5.25, 23.978], [0.581, 0.006, 24.271], [6.976, 1.907, 19.039], [3.046, 7.544, 21.167], [10.193, 3.964, 16.843], [1.525, 8.792, 21.517], [10.121, 1.803, 21.053], [9.648, 7.0, 25.791], [4.867, 1.279, 17.217], [0.584, 7.001, 24.266], [5.835, 6.999, 24.271], [3.248, 5.249, 25.367], [3.247, 1.751, 25.37], [4.397, 6.999, 25.795], [4.495, 5.13, 21.814], [3.248, 8.748, 25.369], [7.24, 1.75, 23.788], [7.204, 0.001, 25.741], [6.441, 7.724, 18.501], [8.944, 5.03, 13.45], [8.578, 0.447, 20.849], [4.288, 1.486, 20.239], [0.56, 1.919, 12.508], [6.378, 5.868, 15.81], [1.652, 1.903, 20.269], [10.399, 1.331, 15.949], [10.75, 9.486, 15.182], [8.251, 6.734, 12.16], [5.997, 8.125, 12.69], [8.354, 0.18, 18.539], [7.162, 1.612, 14.2], [6.544, 9.939, 14.638], [0.498, 8.014, 19.747], [4.774, 5.333, 19.867], [2.728, 7.934, 18.756], [8.568, 3.237, 21.316], [10.336, -0.352, 17.57], [2.247, 7.471, 14.785], [6.627, 1.832, 21.24], [3.22, 3.675, 21.922], [2.275, -0.632, 19.731], [8.6, 8.837, 21.862], [5.985, 3.065, 15.353], [9.391, 1.726, 13.945], [8.642, 5.926, 15.904], [4.165, 9.231, 12.05], [4.554, 7.878, 15.55], [3.625, 3.086, 15.774], [9.539, 7.68, 17.108]]}, "notes_on_the_results": {"known_limit": "Where our DFT code holds a lanthanide's 4f shell in the core, it uses pslibrary's PAW files with an added f projector. That projector was set by agreement with VASP, so a repeat in VASP isn't wholly independent. "}, "run_times": ["melt and quench of 2 cells with the learned potential PET-MAD, 64 runs (174 atoms): 2,109 to 6,602 s each on 4 vCPUs (AMD EPYC, Intel Xeon).", "r²SCAN relaxation in our DFT code, 126 runs (174 atoms): 210 to 1,578 s each on 16 vCPUs (AMD EPYC, Intel Xeon).", "HSE06 single point in our DFT code, 4 runs (174 atoms): 785 to 1,140 s each on 16 vCPUs (AMD EPYC, Intel Xeon)."]}